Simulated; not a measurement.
{"material": "amorphous SiO₂/largely crystalline HfO₂ with an oxide layer of Rb", "family": "dipole layers between amorphous silica and largely crystalline hafnia", "design": {"dopant": "Rb", "codopant": null, "share": 50}, "added_cations_1e14_per_cm2": {"Rb": 7.26}, "method": "Learned potentials made this structure. NEP89 quenched the two films, and PET-MAD relaxed them, and then, with every mass set to 25 u, melted the middle of the stack at 5000 K, held it at 3200 K for 4.5 ps, cooled it to 1400 K in 9 ps and then to 100 K, and relaxed it. r²SCAN at 500 eV (PAW, Γ point, dipole correction) then relaxed it for up to 12 steps, towards 0.12 eV/Å. Atoms tagged 0 stayed where the potentials put them, and those tagged 2 moved as one body. The undoped stacks' and crystalline oxides' values were calculated beforehand in the DFT code, with the same PAW files. A threshold shift is the vacuum step of a blank, which is the same stack with a layer of HfO₂, less this stack's.", "check_against_measurements": "This method missed its check: for six elements, differences between mean shifts were 0.32 V off, where 0.25 was allowed and predicting no change gives 0.44. That supports a large change's direction, and not its size. The other quantities are unchecked. No measured shift was compared for Rb.", "limits": "There is no silicon channel, gate metal or fixed charge, and the layer was put at the interface by hand. The potentials have no explicit long-range electrostatics. PET-MAD's energies favour large dipoles more than r²SCAN's do, so it probably exaggerates differences between layers. The slab's free faces can set its gap. The melt's height is fixed by an assumed volume for each oxide, which the added thickness mostly repeats.", "note": "This is one small glass. Its step scatters from glass to glass by 0.6 to 1.2 V, depending on the layer, so only the mean of many is a prediction. A state's shares are as the DFT code divides it among the atoms, and another division would give other shares.", "zero_of_the_shifts": "The blank only adds HfO₂ to HfO₂, which should shift nothing, yet its vacuum step lies 0.26 ± 0.05 V from that of the stack with no layer, for an unknown cause. So the zero of these shifts is unsure by about that much, and those from the blank were mostly more negative than the measured ones.", "threshold_shift_of_all_cells_V": {"mean": -2.166, "standard_error": 0.126, "cells": 112, "mean_from_the_stack_with_no_layer": -1.906}, "r2SCAN": {"vacuum_step_hafnia_less_silica_eV": 1.172, "slab_gap_eV": 2.817, "highest_filled_state_shares": {"Si": 0.0, "O": 0.96, "Hf": 0.04, "Rb": 0.0}, "lowest_empty_state_shares": {"Si": 0.38, "O": 0.6, "Hf": 0.0, "Rb": 0.02}, "threshold_shift_V": -1.793, "largest_force_left_eV_per_angstrom": 0.049, "dopants": {"Rb": {"effective_coordination_number": 5.74, "oxygen_bond_angstrom": 2.908, "share_of_its_oxygens_on_Si": 0.66, "share_of_its_oxygens_on_Hf": 0.42}}, "Si_O_Si_bridges": 45, "oxygens_on_one_Si": 7, "O_O_bonds": 0}, "structure_from_the_learned_potentials": {"cell_angstrom": [10.5, 10.5, 30.0], "elements": "Si O O Si Si O O O O Si O O O Si O Si O Si O O O O Si O Si Si Si Si O O Si O O O Si Si Si Si O O O O Si O O O Si O O O O O O O O Si O O O O O O O O O Si O Si O Si O Si O O O Hf O O Hf O Hf Hf Hf O O Hf Hf O Hf O O O Hf O Hf O O O O O Hf Hf O O Hf O Hf O O O O O O Hf Hf O O Hf O O O O O Hf O Hf O O O Hf O Hf O O O Hf Hf O O Hf O O O O O Rb Rb O Rb Rb Rb Rb Rb O O Rb", "tags": "011110101110101011011100011100110011010010000101001111111101111000100001212211212121211222211211112122212211112111122122121122222212211212112121111111111111", "positions_angstrom": [[6.169, 8.598, 8.759], [0.543, 3.149, 15.961], [9.926, 3.18, 10.039], [9.896, 10.02, 11.068], [9.832, 5.397, 13.686], [3.147, 6.063, 7.0], [1.714, 7.514, 11.727], [7.966, 6.501, 6.256], [5.595, 7.927, 10.15], [8.287, 7.936, 12.59], [9.063, 4.591, 14.828], [3.481, 0.656, 8.42], [5.903, 3.815, 13.944], [1.668, 5.991, 7.69], [5.009, 1.323, 10.435], [1.436, 3.488, 6.391], [2.357, 9.87, 13.199], [1.608, 0.949, 12.736], [7.749, 8.847, 8.95], [2.796, 1.558, 16.055], [4.52, 3.657, 11.686], [0.74, 0.117, 11.615], [9.06, 3.06, 6.736], [9.16, 4.525, 7.381], [2.323, 1.757, 8.607], [0.277, 3.729, 11.377], [4.936, 4.603, 12.997], [2.106, 6.286, 10.714], [2.502, 4.258, 5.378], [5.231, 5.897, 5.6], [8.851, 7.894, 9.653], [9.639, 4.515, 12.282], [0.892, 1.212, 9.129], [1.892, 6.64, 9.17], [4.869, 7.083, 11.359], [1.25, 1.682, 15.79], [6.396, 6.218, 6.744], [2.628, 8.354, 12.822], [6.425, 4.864, 7.681], [9.197, 1.808, 7.77], [9.304, 6.926, 13.414], [5.918, 7.503, 7.6], [6.14, 3.351, 7.104], [2.119, 2.193, 7.055], [5.834, 2.175, 8.174], [2.911, 2.754, 9.766], [3.899, 4.96, 6.027], [4.17, 8.223, 12.279], [10.445, 3.09, 5.796], [4.702, 3.563, 6.355], [2.53, 7.542, 14.228], [3.107, 1.485, 12.207], [1.339, 4.904, 11.012], [0.291, 0.716, 16.752], [5.653, 5.95, 12.245], [3.834, 2.352, 11.064], [3.708, 6.14, 10.743], [9.072, 0.705, 10.255], [7.493, 2.953, 6.222], [3.571, 5.154, 13.791], [8.266, 7.268, 11.04], [10.128, 8.814, 10.001], [0.861, 2.509, 12.192], [9.209, 6.753, 8.588], [0.376, 6.528, 6.769], [5.028, 0.92, 8.838], [9.027, 9.43, 12.315], [9.854, 1.72, 9.252], [5.696, 10.062, 8.338], [9.309, 6.097, 7.139], [1.32, 4.409, 7.751], [2.371, 5.95, 14.589], [7.456, 10.159, 22.804], [9.283, 8.954, 20.997], [2.202, 2.423, 24.57], [5.706, 3.795, 23.095], [5.508, 2.551, 18.732], [3.644, 7.459, 18.635], [3.958, 6.378, 24.198], [0.556, 10.419, 19.693], [2.206, 3.793, 23.097], [9.166, 7.392, 18.335], [9.205, 9.045, 23.097], [9.581, 6.43, 20.171], [5.708, 5.233, 24.621], [7.438, 5.921, 20.637], [0.551, 8.161, 20.481], [7.454, 7.633, 22.613], [0.458, 6.38, 24.198], [0.453, 7.632, 22.613], [9.205, 7.674, 24.571], [7.464, 4.826, 18.998], [2.247, 6.124, 18.267], [5.707, 10.483, 24.62], [9.606, 4.228, 16.812], [0.132, 2.46, 19.548], [8.974, 4.04, 20.991], [7.951, 0.98, 19.61], [2.203, 7.673, 24.573], [5.937, 9.7, 18.102], [2.205, 9.044, 23.099], [7.457, 6.38, 24.197], [3.95, 7.632, 22.614], [0.394, 4.907, 18.26], [0.456, 1.13, 24.195], [0.456, 10.157, 22.807], [1.302, 1.468, 20.75], [5.853, 3.627, 20.985], [2.369, 8.863, 21.005], [8.611, 2.673, 17.641], [0.452, 2.381, 22.611], [3.347, 4.532, 18.769], [8.831, 9.431, 18.064], [9.711, 0.817, 18.452], [0.305, 4.625, 20.252], [9.206, 10.483, 24.621], [3.949, 2.381, 22.612], [7.242, 2.935, 19.597], [0.457, 4.909, 22.808], [2.206, 10.482, 24.621], [3.072, 1.472, 19.954], [5.703, 2.424, 24.566], [0.924, 5.5, 14.009], [4.202, 7.693, 20.529], [2.208, 5.232, 24.622], [3.956, 1.13, 24.196], [9.203, 2.424, 24.567], [3.956, 4.908, 22.807], [5.703, 7.674, 24.569], [9.206, 3.795, 23.095], [5.576, 9.093, 20.901], [7.456, 1.131, 24.194], [3.955, 10.157, 22.807], [2.02, 3.592, 21.005], [0.67, 7.792, 18.416], [5.705, 9.045, 23.096], [4.048, 3.204, 20.05], [7.451, 2.384, 22.61], [5.494, 6.254, 20.802], [7.092, 9.549, 19.538], [9.207, 5.233, 24.621], [1.666, 6.241, 20.296], [7.457, 4.91, 22.805], [2.457, 5.876, 16.189], [0.915, 1.123, 14.227], [4.297, 3.724, 16.35], [0.175, 8.843, 15.343], [8.946, 6.25, 16.818], [8.779, 2.129, 13.738], [5.431, 10.499, 13.002], [7.37, 4.53, 10.449], [6.312, 7.067, 15.904], [6.304, 1.14, 16.522], [7.389, 7.518, 19.327], [6.958, 8.241, 13.349], [3.096, 10.112, 17.986]]}, "structure_after_r2SCAN": {"cell_angstrom": [10.5, 10.5, 30.0], "elements": "Si O O Si Si O O O O Si O O O Si O Si O Si O O O O Si O Si Si Si Si O O Si O O O Si Si Si Si O O O O Si O O O Si O O O O O O O O Si O O O O O O O O O Si O Si O Si O Si O O O Hf O O Hf O Hf Hf Hf O O Hf Hf O Hf O O O Hf O Hf O O O O O Hf Hf O O Hf O Hf O O O O O O Hf Hf O O Hf O O O O O Hf O Hf O O O Hf O Hf O O O Hf Hf O O Hf O O O O O Rb Rb O Rb Rb Rb Rb Rb O O Rb", "tags": "011110101110101011011100011100110011010010000101001111111101111000100001212211212121211222211211112122212211112111122122121122222212211212112121111111111111", "positions_angstrom": [[6.169, 8.598, 8.759], [1.215, 3.132, 15.876], [9.927, 3.199, 10.003], [10.016, 9.986, 11.034], [10.005, 5.342, 13.722], [3.147, 6.063, 7.0], [1.762, 7.498, 11.702], [7.966, 6.501, 6.256], [5.634, 7.912, 10.12], [8.417, 7.918, 12.624], [9.376, 4.398, 14.856], [3.481, 0.656, 8.42], [6.151, 3.772, 13.672], [1.668, 5.991, 7.69], [5.05, 1.296, 10.42], [1.436, 3.488, 6.391], [2.402, 9.844, 13.134], [1.689, 0.937, 12.632], [7.749, 8.847, 8.95], [3.294, 1.352, 15.484], [4.633, 3.675, 11.536], [0.9, 0.082, 11.471], [9.06, 3.06, 6.736], [9.16, 4.525, 7.381], [2.323, 1.757, 8.607], [0.335, 3.723, 11.328], [5.102, 4.59, 12.846], [2.158, 6.272, 10.702], [2.502, 4.258, 5.378], [5.231, 5.897, 5.6], [8.871, 7.913, 9.646], [9.757, 4.51, 12.283], [0.892, 1.212, 9.129], [1.892, 6.64, 9.17], [4.926, 7.092, 11.329], [1.733, 1.614, 15.558], [6.396, 6.218, 6.744], [2.705, 8.333, 12.776], [6.425, 4.864, 7.681], [9.197, 1.808, 7.77], [9.38, 6.836, 13.441], [5.918, 7.503, 7.6], [6.14, 3.351, 7.104], [2.119, 2.193, 7.055], [5.834, 2.175, 8.174], [2.952, 2.751, 9.738], [3.899, 4.96, 6.027], [4.241, 8.245, 12.226], [10.445, 3.09, 5.796], [4.702, 3.563, 6.355], [2.679, 7.505, 14.17], [3.187, 1.514, 12.186], [1.415, 4.873, 10.957], [0.989, 0.64, 16.649], [5.776, 5.966, 12.135], [3.91, 2.35, 11.025], [3.759, 6.153, 10.712], [9.129, 0.693, 10.289], [7.493, 2.953, 6.222], [3.731, 5.098, 13.612], [8.359, 7.281, 11.053], [10.169, 8.831, 9.9], [0.917, 2.457, 12.049], [9.209, 6.753, 8.588], [0.376, 6.528, 6.769], [5.028, 0.92, 8.838], [9.281, 9.343, 12.328], [9.854, 1.72, 9.252], [5.696, 10.062, 8.338], [9.309, 6.097, 7.139], [1.32, 4.409, 7.751], [2.603, 5.897, 14.499], [8.354, 10.069, 22.597], [10.141, 8.906, 20.777], [3.1, 2.334, 24.362], [6.604, 3.705, 22.887], [6.411, 2.556, 18.49], [4.496, 7.384, 18.395], [4.856, 6.289, 23.99], [1.494, 10.341, 19.54], [3.104, 3.704, 22.889], [10.063, 7.267, 18.2], [10.103, 8.955, 22.89], [10.455, 6.353, 20.075], [6.607, 5.143, 24.413], [8.305, 5.8, 20.458], [1.427, 8.119, 20.314], [8.352, 7.543, 22.405], [1.356, 6.29, 23.99], [1.351, 7.542, 22.405], [10.104, 7.585, 24.363], [8.489, 4.767, 18.718], [3.033, 6.087, 18.103], [6.606, 10.394, 24.412], [10.268, 4.178, 16.76], [1.021, 2.363, 19.41], [9.828, 3.925, 20.777], [8.771, 0.876, 19.482], [3.101, 7.584, 24.365], [6.807, 9.562, 17.962], [3.103, 8.954, 22.891], [8.356, 6.29, 23.989], [4.849, 7.542, 22.406], [1.146, 4.864, 18.14], [1.354, 1.041, 23.987], [1.354, 10.068, 22.599], [2.269, 1.408, 20.552], [6.789, 3.629, 20.749], [3.268, 8.79, 20.801], [9.416, 2.531, 17.574], [1.35, 2.292, 22.403], [4.204, 4.499, 18.52], [9.709, 9.316, 17.955], [10.555, 0.705, 18.401], [1.174, 4.544, 20.111], [10.104, 10.393, 24.413], [4.847, 2.292, 22.404], [8.166, 2.859, 19.391], [1.356, 4.819, 22.6], [3.105, 10.392, 24.414], [3.985, 1.468, 19.63], [6.601, 2.335, 24.358], [1.113, 5.48, 13.983], [5.05, 7.615, 20.321], [3.107, 5.142, 24.414], [4.854, 1.041, 23.988], [10.101, 2.335, 24.359], [4.854, 4.818, 22.6], [6.602, 7.584, 24.361], [10.104, 3.706, 22.887], [6.445, 8.983, 20.716], [8.355, 1.041, 23.986], [4.853, 10.068, 22.6], [2.94, 3.527, 20.793], [1.549, 7.73, 18.264], [6.603, 8.956, 22.889], [4.959, 3.203, 19.799], [8.349, 2.294, 22.402], [6.357, 6.178, 20.509], [7.978, 9.431, 19.412], [10.105, 5.144, 24.413], [2.549, 6.169, 20.117], [8.355, 4.821, 22.597], [2.929, 5.772, 16.051], [1.01, 1.152, 14.109], [4.726, 3.484, 16.075], [0.313, 8.881, 15.184], [9.855, 6.271, 16.584], [8.695, 2.153, 13.462], [5.145, 10.494, 13.639], [7.476, 4.58, 10.452], [6.783, 6.933, 16.675], [7.278, 1.024, 16.458], [8.27, 7.407, 19.15], [7.11, 8.323, 13.365], [3.806, 10.031, 17.693]]}, "run_times": ["melt and quench of 2 cells with the learned potential PET-MAD, 64 runs (156 atoms): 2,021 to 5,232 s each on 4 vCPUs (AMD EPYC, Intel Xeon).", "r²SCAN relaxation, 121 runs (156 atoms): 140 to 1,164 s each on 16 vCPUs (AMD EPYC, Intel Xeon).", "HSE06 single point, 4 runs (156 atoms): 389 to 1,005 s each on 16 vCPUs (AMD EPYC, Intel Xeon)."]}